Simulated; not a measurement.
{"formula": "Nb2TeO8", "space_group": "C2/m", "property": "orbital make-up of the electronic states", "method": {"name": "r²SCAN, with Löwdin's projections of the states", "program": "our DFT code", "known_error": "In our tests on 61 crystals, our DFT code and VASP agreed within 0.05 eV on a centre and 1 point on a share nine times in ten, but another choice of orbitals often changes a share by 10 to 60% of itself, and typically moves a centre by 0.1 eV, or by 0.3 for an early metal's d and 0.7 for a metal's p."}, "notes": ["Our DFT code projects the states on free atoms' orbitals, made orthogonal by Löwdin's method, and our own script averages over energy, so counts and shares are approximate.", "A shell's centre is the mean energy of the middle 80% of its filled states, over all its element's atoms, and its marks are the means around their 10% and 90% points. Its count includes its share of the bonds, so a formally empty shell has one too.", "What a shell has below the lowest energy that is counted, as in the 2s bands of N, O and F, is left out, so its count can be short.", "Energies are from the valence-band top, and states are counted down to −12 eV, or −17 for Te 5s. A shell may have gaps between its marks, so its centre is a mean and needn't be a level. Weight in a distant band can pull a mark far out, and the centre too.", "The shares of the highest filled and the lowest empty state are means over any states that are degenerate with them. Those within 0.3 eV can differ, since a flatter band nearby can outweigh that state.", "The rest of the states lies in shells that aren't named, such as most elements' outer s, or in no orbital, as between the atoms. Most metals' empty p shells aren't projected on, so their neighbours' counts and shares take in part of that weight.", "These states are calculated without spin–orbit coupling, which would split Te 5p.", "The remaining notes are on the crystal's structure and ground state.", "The gap in r²SCAN is typically 20 to 30% too narrow, by our tests."], "structure": {"cell": {"a": 9.078, "b": 6.009, "c": 5.755, "beta": 96.58}, "sites": [["Nb", "4i", 0.3725, 0, 0.3023], ["Te", "2a", 0, 0, 0], ["O", "4i", 0.1589, 0, 0.2449], ["O", "4i", 0.3928, 0, 0.6188], ["O", "8j", 0.1013, 0.2223, 0.8427]], "relaxed_in": "r²SCAN", "starting_structure": "a calculated one from the Alexandria database"}, "values": {"filled_shells": {"Nb 4d": {"electrons_per_atom": 2.6, "centre_eV": -3.26, "lower_mark_eV": -5.6, "upper_mark_eV": -1.4}, "Te 5s": {"electrons_per_atom": 0.6, "centre_eV": -9.41, "lower_mark_eV": -9.6, "upper_mark_eV": -9.0}, "Te 5p": {"electrons_per_atom": 1.1, "centre_eV": -5.7, "lower_mark_eV": -6.1, "upper_mark_eV": -3.8}, "O 2p": {"electrons_per_atom": 4.9, "centre_eV": -2.04, "lower_mark_eV": -5.1, "upper_mark_eV": -0.4}}, "shares_within_0.3_eV_of_the_valence_band_top_percent": {"O 2p": 97, "Nb 4d": 1, "the rest": 1}, "shares_within_0.3_eV_of_the_conduction_band_bottom_percent": {"Nb 4d": 45, "O 2p": 20, "Te 5s": 18, "the rest": 16}, "shares_of_the_highest_filled_state_percent": {"O 2p": 99, "the rest": 1}, "shares_of_the_lowest_empty_state_percent": {"Nb 4d": 46, "O 2p": 19, "Te 5s": 18, "the rest": 17}}, "ground_state": {"method": "r²SCAN", "program": "our DFT code", "energy_above_hull_meV_per_atom": 65, "magnetic_order": "none"}, "run_times": {"this_property": ["Our DFT code, r²SCAN single point with density of states (11 atoms, 5×5×5 k-mesh, 1,210-point k-mesh for the density of states): 17 s on 16 vCPUs (AMD EPYC)."]}}